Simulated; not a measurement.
{"material": "amorphous B₁O₀.₉₁N₀.₃₉ on InAs", "family": "amorphous insulators on silicon, germanium and other cubic channels", "design": {"channel": "InAs", "host": "B", "guest": null, "share": 0.3, "nitrogen": 0.3}, "what": "one periodic stack of amorphous B₁O₀.₉₁N₀.₃₉ and InAs(001), with two interfaces", "formula": "In48As40B91N39O90", "method": "A stack is periodic, with two abrupt interfaces on InAs(001), and has no native oxide, interlayer, hydrogen or fixed charge. Both of the channel's faces end in In. The insulator has just enough extra anions to take the electrons of the faces' cut bonds. The insulator was melted and quenched between the faces by the learned potential PET-MAD, with every mass set to 25 u, under restraints that keep the channel whole, its back bonds free of anions, the anions apart and the film unpolarised. Then r²SCAN relaxed it for up to about eight steps at one k-point, with the channel's inner planes held, and lined up the two sides by the potentials at their atoms. The insulator's edges are medians over 6 cells of the glass alone, which PET-MAD quenched and r²SCAN relaxed. They are from PBE0 with 1/ε∞ of exact exchange, in one snapshot of PET-MAD's zero-point and 300 K vibrations. The channel's edges are HSE06's at r²SCAN's lattice, with the valence edge raised as spin–orbit coupling raises r²SCAN's. The code is our DFT code, but for the channel's lattice and spin–orbit shift and the glass's ε∞, which are VASP's.", "check_against_measurements": {"summary": "This method failed its check, against internal photoemission from one group on 12 channels and photoemission from seven groups on silicon. Between channels, a change in the insulator's conduction edge over the channel's valence edge was 0.68 eV off (root mean square), where 0.5 was allowed and predicting no change gives 0.70. A change of insulator was 0.69 eV off for electrons, against 0.64, and 0.87 for holes, against 0.92. Without silica, both were about twice as far off as predicting no change. Against internal photoemission, the conduction edges of insulators other than silica lay 0.5 eV too low on silicon, on average, and 0.5 eV too high on germanium. Barriers for holes were 0.7 eV too high on average, and Al₂O₃'s and HfO₂'s on silicon 0.9 to 2.3 eV too high. Nine of the alloy channels weren't compared, SiGe among them. The channel's gap, which the barrier for electrons subtracts, is unchecked, as are the density, the permittivity and the bonds.", "properties": {}}, "caveats": ["The potential feels no long-range field, and it sets where the ions near the interface end up, and so the interface's dipole. Melting eight pairs again in r²SCAN moved their mean barriers by up to 0.7 eV, and the standard errors leave that out.", "A stack has a gap if r²SCAN gives it over 0.3 eV at its one k-point. The others are averaged in, and the mean is unsound if they are the majority.", "By our own rule, a cell is partly crystallised if its cations' strongest Bragg peak is over half a perfect crystal's. Glassy ones have 0.15 to 0.4 of it, and some lie between.", "The hybrid's gaps of these glasses can miss those of real films by about 2 eV either way. Silica's is 9.9 eV against a measured 8.9 (Afanas'ev and Stesmans, 2000)."], "this_stack": {"electron_barrier_ev": 4.765, "hole_barrier_ev": 3.106, "r2scan_gap_at_one_k_point_ev": 0.97}, "mean_of_all_stacks": {"electron_barrier_ev": null, "hole_barrier_ev": null, "percent_with_a_gap": 10.0}, "partly_crystallised": false, "strongest_bragg_peak_of_the_cations": 0.159, "mean_atom_of_the_channel_faces": {"bonds_to_insulator_anions": 2.312, "bonds_to_insulator_cations": 0.062, "bonds_along_the_face": 0.0, "share_with_under_four_bonds": 0.125}, "largest_force_left_ev_angstrom": 0.187, "quench_ps": 13.8, "structure_from_learned_potential": {"lattice_angstrom": [[12.219, 0.0, 0.0], [0.0, 12.219, 0.0], [0.0, 0.0, 35.608]], "sites_fractional": [["In", 0.0382, 0.0063, 0.4408], ["In", 0.2812, 0.2408, 0.4295], ["In", 0.02, 0.5224, 0.4254], ["In", 0.2552, 0.7629, 0.424], ["In", 0.5154, 0.019, 0.4249], ["In", 0.7674, 0.2734, 0.4329], ["In", 0.501, 0.4591, 0.412], ["In", 0.7065, 0.6928, 0.43], ["As", 0.1439, 0.3785, 0.3907], ["As", 0.3786, 0.1187, 0.3806], ["As", 0.1251, 0.8875, 0.3834], ["As", 0.3801, 0.623, 0.3867], ["As", 0.6466, 0.358, 0.3742], ["As", 0.8872, 0.1271, 0.3933], ["As", 0.6354, 0.8691, 0.39], ["As", 0.8725, 0.6268, 0.3848], ["In", 0.0016, 0.2529, 0.3468], ["In", 0.2487, 0.9999, 0.3396], ["In", 0.0003, 0.7542, 0.3427], ["In", 0.2511, 0.5026, 0.3426], ["In", 0.4989, 0.2475, 0.3392], ["In", 0.7622, 0.0085, 0.3459], ["In", 0.5051, 0.7547, 0.3439], ["In", 0.7571, 0.5055, 0.3392], ["As", 0.125, 0.125, 0.3002], ["As", 0.375, 0.375, 0.3002], ["As", 0.125, 0.625, 0.3002], ["As", 0.375, 0.875, 0.3002], ["As", 0.625, 0.125, 0.3002], ["As", 0.875, 0.375, 0.3002], ["As", 0.625, 0.625, 0.3002], ["As", 0.875, 0.875, 0.3002], ["In", 0.0, 0.0, 0.2574], ["In", 0.25, 0.25, 0.2574], ["In", 0.0, 0.5, 0.2574], ["In", 0.25, 0.75, 0.2574], ["In", 0.5, 0.0, 0.2574], ["In", 0.75, 0.25, 0.2574], ["In", 0.5, 0.5, 0.2574], ["In", 0.75, 0.75, 0.2574], ["As", 0.125, 0.375, 0.2145], ["As", 0.375, 0.125, 0.2145], ["As", 0.125, 0.875, 0.2145], ["As", 0.375, 0.625, 0.2145], ["As", 0.625, 0.375, 0.2145], ["As", 0.875, 0.125, 0.2145], ["As", 0.625, 0.875, 0.2145], ["As", 0.875, 0.625, 0.2145], ["In", 0.0, 0.25, 0.1716], ["In", 0.25, 0.0, 0.1716], ["In", 0.0, 0.75, 0.1716], ["In", 0.25, 0.5, 0.1716], ["In", 0.5, 0.25, 0.1716], ["In", 0.75, 0.0, 0.1716], ["In", 0.5, 0.75, 0.1716], ["In", 0.75, 0.5, 0.1716], ["As", 0.125, 0.125, 0.1287], ["As", 0.375, 0.375, 0.1287], ["As", 0.125, 0.625, 0.1287], ["As", 0.375, 0.875, 0.1287], ["As", 0.625, 0.125, 0.1287], ["As", 0.875, 0.375, 0.1287], ["As", 0.625, 0.625, 0.1287], ["As", 0.875, 0.875, 0.1287], ["In", 0.0, 0.9959, 0.0851], ["In", 0.2548, 0.2473, 0.0874], ["In", 0.9999, 0.502, 0.0863], ["In", 0.2494, 0.7507, 0.085], ["In", 0.5048, 0.9938, 0.0857], ["In", 0.7493, 0.2519, 0.09], ["In", 0.4967, 0.5042, 0.0865], ["In", 0.7483, 0.7527, 0.0861], ["As", 0.13, 0.3748, 0.0443], ["As", 0.3762, 0.1208, 0.0441], ["As", 0.125, 0.8724, 0.0423], ["As", 0.3795, 0.6281, 0.0413], ["As", 0.6255, 0.3706, 0.047], ["As", 0.8537, 0.1204, 0.0469], ["As", 0.6226, 0.8682, 0.0392], ["As", 0.8906, 0.6441, 0.0437], ["In", 0.0164, 0.2172, 0.0159], ["In", 0.226, 0.025, 0.9996], ["In", 0.9976, 0.7744, 0.9882], ["In", 0.2508, 0.506, 0.0008], ["In", 0.5211, 0.2269, 0.0047], ["In", 0.7497, 0.9881, 0.995], ["In", 0.4694, 0.7738, 0.9938], ["In", 0.7582, 0.5071, 0.0164], ["O", 0.609, 0.8481, 0.8259], ["B", 0.0344, 0.2781, 0.6557], ["B", 0.3068, 0.1895, 0.5266], ["N", 0.6047, 0.936, 0.5612], ["O", 0.6588, 0.4888, 0.5104], ["B", 0.8282, 0.1458, 0.5645], ["B", 0.8908, 0.6607, 0.4789], ["O", 0.1858, 0.4521, 0.598], ["O", 0.3985, 0.2484, 0.5372], ["B", 0.1028, 0.6995, 0.5655], ["B", 0.4545, 0.7727, 0.5425], ["B", 0.8969, 0.5303, 0.8313], ["B", 0.2959, 0.2231, 0.8912], ["O", 0.8723, 0.7667, 0.6272], ["B", 0.7698, 0.5174, 0.74], ["O", 0.5456, 0.8669, 0.8901], ["O", 0.3925, 0.581, 0.6357], ["B", 0.1108, 0.4543, 0.6877], ["B", 0.3835, 0.9388, 0.9556], ["O", 0.135, 0.6218, 0.9853], ["B", 0.641, 0.3888, 0.8692], ["O", 0.8811, 0.4034, 0.4499], ["B", 0.3697, 0.1993, 0.7507], ["N", 0.069, 0.0892, 0.9812], ["B", 0.4076, 0.5241, 0.7933], ["O", 0.6776, 0.7825, 0.6299], ["N", 0.3792, 0.2799, 0.9071], ["B", 0.6478, 0.0956, 0.4834], ["O", 0.0714, 0.0409, 0.8652], ["B", 0.5718, 0.8999, 0.9264], ["B", 0.0985, 0.9191, 0.5854], ["O", 0.6709, 0.7691, 0.6955], ["O", 0.7351, 0.0871, 0.5722], ["N", 0.4821, 0.4717, 0.7665], ["O", 0.0898, 0.4722, 0.5289], ["O", 0.4679, 0.8011, 0.5792], ["B", 0.0324, 0.5614, 0.5172], ["O", 0.9496, 0.7506, 0.4684], ["B", 0.2244, 0.3552, 0.5828], ["B", 0.414, 0.6865, 0.6491], ["N", 0.1546, 0.488, 0.7874], ["O", 0.0987, 0.109, 0.511], ["O", 0.1329, 0.0225, 0.6817], ["N", 0.2399, 0.4849, 0.883], ["N", 0.1479, 0.9262, 0.6226], ["N", 0.5316, 0.6738, 0.6572], ["B", 0.136, 0.1966, 0.4853], ["B", 0.7524, 0.9417, 0.9036], ["B", 0.5069, 0.5684, 0.6394], ["B", 0.5461, 0.269, 0.4572], ["O", 0.7797, 0.9147, 0.5968], ["N", 0.7081, 0.524, 0.9585], ["O", 0.5345, 0.6548, 0.7486], ["O", 0.3387, 0.7653, 0.6542], ["N", 0.4808, 0.8518, 0.5129], ["B", 0.6637, 0.1657, 0.9354], ["O", 0.5488, 0.661, 0.9547], ["O", 0.8167, 0.6173, 0.7482], ["O", 0.9665, 0.2447, 0.6269], ["B", 0.4088, 0.2994, 0.5709], ["O", 0.2592, 0.2103, 0.4915], ["B", 0.4788, 0.3518, 0.7709], ["O", 0.3355, 0.0378, 0.9543], ["O", 0.0431, 0.6607, 0.535], ["B", 0.8231, 0.3227, 0.7469], ["O", 0.5008, 0.3158, 0.8074], ["N", 0.9812, 0.5937, 0.6387], ["N", 0.3166, 0.8421, 0.968], ["O", 0.8167, 0.6028, 0.6002], ["O", 0.9007, 0.0202, 0.4737], ["O", 0.3183, 0.9267, 0.717], ["O", 0.9014, 0.2514, 0.7349], ["O", 0.1448, 0.1448, 0.8147], ["B", 0.6261, 0.7413, 0.6601], ["N", 0.8919, 0.4221, 0.6117], ["O", 0.3205, 0.3119, 0.5949], ["O", 0.8155, 0.3613, 0.9447], ["O", 0.4013, 0.7928, 0.7533], ["B", 0.9003, 0.8522, 0.8787], ["O", 0.9923, 0.8622, 0.8578], ["B", 0.7084, 0.3153, 0.8058], ["N", 0.6983, 0.9712, 0.8695], ["B", 0.8535, 0.082, 0.4992], ["B", 0.1864, 0.0378, 0.5349], ["B", 0.0586, 0.5309, 0.7933], ["N", 0.9041, 0.1047, 0.536], ["B", 0.2222, 0.1291, 0.7881], ["O", 0.6998, 0.3342, 0.8418], ["B", 0.8057, 0.7042, 0.8424], ["N", 0.8952, 0.2694, 0.8853], ["O", 0.1028, 0.5123, 0.9306], ["O", 0.0371, 0.4055, 0.6591], ["B", 0.4824, 0.2557, 0.9262], ["B", 0.8862, 0.4508, 0.4838], ["N", 0.6332, 0.3452, 0.4643], ["O", 0.6938, 0.4282, 0.8991], ["O", 0.8988, 0.9061, 0.756], ["O", 0.6686, 0.8352, 0.7618], ["B", 0.1111, 0.3615, 0.5243], ["B", 0.2052, 0.4746, 0.9206], ["B", 0.7401, 0.4386, 0.9335], ["N", 0.8236, 0.1141, 0.8458], ["O", 0.5636, 0.4819, 0.6264], ["N", 0.1119, 0.8614, 0.4716], ["B", 0.4051, 0.8541, 0.4815], ["O", 0.6521, 0.1359, 0.9723], ["O", 0.9699, 0.6436, 0.9522], ["O", 0.9302, 0.4374, 0.8487], ["B", 0.082, 0.1179, 0.6944], ["B", 0.3651, 0.3535, 0.9416], ["O", 0.2402, 0.9542, 0.5147], ["N", 0.901, 0.0982, 0.7809], ["B", 0.8584, 0.9863, 0.7798], ["N", 0.9528, 0.5546, 0.4866], ["B", 0.7065, 0.98, 0.5766], ["B", 0.3813, 0.0062, 0.6294], ["B", 0.3028, 0.4798, 0.8551], ["O", 0.8377, 0.4132, 0.516], ["N", 0.4974, 0.913, 0.9552], ["B", 0.8271, 0.1714, 0.8803], ["B", 0.061, 0.9449, 0.8465], ["B", 0.8328, 0.2767, 0.9195], ["O", 0.7337, 0.4562, 0.5698], ["O", 0.1169, 0.6708, 0.447], ["O", 0.4141, 0.9006, 0.4479], ["O", 0.4453, 0.2815, 0.7444], ["N", 0.9134, 0.9334, 0.982], ["B", 0.1217, 0.8118, 0.6236], ["O", 0.573, 0.1985, 0.9143], ["O", 0.0848, 0.3034, 0.4935], ["O", 0.6587, 0.5094, 0.736], ["N", 0.9554, 0.5718, 0.7976], ["B", 0.211, 0.873, 0.4913], ["B", 0.923, 0.3261, 0.8514], ["O", 0.9755, 0.728, 0.7552], ["N", 0.227, 0.0259, 0.7681], ["N", 0.0871, 0.0042, 0.559], ["O", 0.8144, 0.5907, 0.8456], ["O", 0.0184, 0.098, 0.7265], ["B", 0.9885, 0.8402, 0.7545], ["O", 0.8359, 0.2489, 0.5796], ["O", 0.2541, 0.7442, 0.7119], ["O", 0.126, 0.1589, 0.4477], ["N", 0.7352, 0.2974, 0.7719], ["N", 0.215, 0.1729, 0.8772], ["N", 0.2801, 0.4279, 0.9487], ["B", 0.6124, 0.8938, 0.8605], ["B", 0.2156, 0.826, 0.9549], ["B", 0.8965, 0.3028, 0.6056], ["B", 0.8916, 0.6572, 0.622], ["B", 0.6356, 0.4601, 0.474], ["B", 0.707, 0.8478, 0.8028], ["O", 0.6873, 0.9175, 0.9345], ["N", 0.3792, 0.4636, 0.8267], ["O", 0.4119, 0.673, 0.5336], ["O", 0.8339, 0.7625, 0.8737], ["B", 0.2412, 0.7467, 0.6739], ["N", 0.1381, 0.7351, 0.6535], ["O", 0.6203, 0.9889, 0.4942], ["B", 0.2291, 0.5369, 0.5775], ["O", 0.2671, 0.1102, 0.5491], ["O", 0.3, 0.7981, 0.4841], ["B", 0.9899, 0.0113, 0.9803], ["B", 0.7627, 0.0145, 0.8391], ["B", 0.323, 0.8209, 0.7278], ["N", 0.7718, 0.1732, 0.9176], ["B", 0.7772, 0.8216, 0.6176], ["B", 0.1888, 0.0023, 0.65], ["B", 0.6633, 0.7898, 0.7307], ["B", 0.4369, 0.6927, 0.7638], ["O", 0.32, 0.5143, 0.556], ["B", 0.5607, 0.5441, 0.7495], ["N", 0.4684, 0.3203, 0.9596], ["B", 0.6247, 0.5936, 0.9547], ["B", 0.1447, 0.1212, 0.8528], ["O", 0.5325, 0.4079, 0.8655], ["B", 0.4704, 0.3893, 0.8344], ["O", 0.7821, 0.6617, 0.4801], ["N", 0.5692, 0.1513, 0.4602], ["B", 0.9108, 0.6451, 0.7669], ["N", 0.7727, 0.9545, 0.8052], ["N", 0.0798, 0.7987, 0.5851], ["O", 0.5082, 0.5377, 0.567], ["B", 0.4136, 0.5764, 0.5523], ["O", 0.2943, 0.0462, 0.6453], ["O", 0.8644, 0.9295, 0.9039], ["O", 0.1207, 0.9234, 0.815], ["N", 0.4699, 0.9705, 0.6146], ["B", 0.515, 0.9031, 0.5869], ["O", 0.1686, 0.3108, 0.5529], ["B", 0.3043, 0.0199, 0.7376], ["O", 0.4455, 0.3134, 0.4443], ["O", 0.7513, 0.1354, 0.4912], ["O", 0.1872, 0.6389, 0.5797], ["O", 0.7702, 0.7478, 0.81], ["B", 0.1446, 0.9439, 0.7783], ["O", 0.6102, 0.5444, 0.4489], ["O", 0.1351, 0.5604, 0.6798], ["O", 0.3788, 0.6311, 0.7886], ["O", 0.2949, 0.2118, 0.7791], ["B", 0.0674, 0.592, 0.9556], ["B", 0.8136, 0.4924, 0.5934], ["B", 0.0822, 0.6323, 0.657], ["B", 0.1549, 0.4416, 0.7527], ["B", 0.7418, 0.4514, 0.5316], ["B", 0.061, 0.7583, 0.4628], ["O", 0.836, 0.4296, 0.7341], ["B", 0.0178, 0.0726, 0.5378], ["O", 0.3708, 0.1076, 0.7291], ["O", 0.507, 0.3455, 0.5811], ["N", 0.0966, 0.2178, 0.6777], ["O", 0.0929, 0.8809, 0.752], ["B", 0.9701, 0.4752, 0.6357], ["O", 0.1186, 0.8255, 0.9437], ["B", 0.5705, 0.9286, 0.5222], ["O", 0.9325, 0.2637, 0.8192], ["B", 0.8874, 0.1599, 0.8149], ["B", 0.9425, 0.152, 0.7465], ["N", 0.1466, 0.4014, 0.7193], ["B", 0.5269, 0.4508, 0.5907]]}, "structure_after_r2scan": {"lattice_angstrom": [[12.219, 0.0, 0.0], [0.0, 12.219, 0.0], [0.0, 0.0, 35.608]], "sites_fractional": [["In", 0.0297, 0.0032, 0.4429], ["In", 0.2727, 0.2386, 0.4314], ["In", 0.0119, 0.5205, 0.4261], ["In", 0.251, 0.7589, 0.4234], ["In", 0.5061, 0.0173, 0.4252], ["In", 0.759, 0.2702, 0.4342], ["In", 0.4938, 0.4534, 0.4116], ["In", 0.6993, 0.6906, 0.4305], ["As", 0.1385, 0.3773, 0.3918], ["As", 0.3711, 0.1194, 0.381], ["As", 0.1208, 0.8862, 0.3842], ["As", 0.3774, 0.6205, 0.3866], ["As", 0.6432, 0.3533, 0.3742], ["As", 0.8836, 0.1258, 0.3943], ["As", 0.6316, 0.8688, 0.3908], ["As", 0.867, 0.6267, 0.3851], ["In", 0.9988, 0.2501, 0.3473], ["In", 0.2458, 0.9966, 0.3401], ["In", 0.9986, 0.7524, 0.3433], ["In", 0.2477, 0.4998, 0.3432], ["In", 0.495, 0.2436, 0.3394], ["In", 0.7603, 0.0062, 0.3469], ["In", 0.5035, 0.7538, 0.3442], ["In", 0.7541, 0.5027, 0.3399], ["As", 0.125, 0.125, 0.3002], ["As", 0.375, 0.375, 0.3002], ["As", 0.125, 0.625, 0.3002], ["As", 0.375, 0.875, 0.3002], ["As", 0.625, 0.125, 0.3002], ["As", 0.875, 0.375, 0.3002], ["As", 0.625, 0.625, 0.3002], ["As", 0.875, 0.875, 0.3002], ["In", 0.0, 0.0, 0.2574], ["In", 0.25, 0.25, 0.2574], ["In", 0.0, 0.5, 0.2574], ["In", 0.25, 0.75, 0.2574], ["In", 0.5, 0.0, 0.2574], ["In", 0.75, 0.25, 0.2574], ["In", 0.5, 0.5, 0.2574], ["In", 0.75, 0.75, 0.2574], ["As", 0.125, 0.375, 0.2145], ["As", 0.375, 0.125, 0.2145], ["As", 0.125, 0.875, 0.2145], ["As", 0.375, 0.625, 0.2145], ["As", 0.625, 0.375, 0.2145], ["As", 0.875, 0.125, 0.2145], ["As", 0.625, 0.875, 0.2145], ["As", 0.875, 0.625, 0.2145], ["In", 0.0, 0.25, 0.1716], ["In", 0.25, 0.0, 0.1716], ["In", 0.0, 0.75, 0.1716], ["In", 0.25, 0.5, 0.1716], ["In", 0.5, 0.25, 0.1716], ["In", 0.75, 0.0, 0.1716], ["In", 0.5, 0.75, 0.1716], ["In", 0.75, 0.5, 0.1716], ["As", 0.125, 0.125, 0.1287], ["As", 0.375, 0.375, 0.1287], ["As", 0.125, 0.625, 0.1287], ["As", 0.375, 0.875, 0.1287], ["As", 0.625, 0.125, 0.1287], ["As", 0.875, 0.375, 0.1287], ["As", 0.625, 0.625, 0.1287], ["As", 0.875, 0.875, 0.1287], ["In", 0.9988, 0.9971, 0.085], ["In", 0.2537, 0.248, 0.0865], ["In", 0.0006, 0.5013, 0.0859], ["In", 0.2496, 0.7496, 0.0843], ["In", 0.5023, 0.9957, 0.0849], ["In", 0.7481, 0.2527, 0.0893], ["In", 0.4992, 0.5013, 0.0864], ["In", 0.7501, 0.7502, 0.0858], ["As", 0.1278, 0.3746, 0.0428], ["As", 0.3711, 0.1197, 0.0425], ["As", 0.1224, 0.8722, 0.0422], ["As", 0.3768, 0.6207, 0.0417], ["As", 0.6275, 0.3716, 0.0452], ["As", 0.8492, 0.1169, 0.0469], ["As", 0.6226, 0.866, 0.0406], ["As", 0.8938, 0.6445, 0.0426], ["In", 0.0074, 0.2203, 0.0153], ["In", 0.2172, 0.024, 0.9983], ["In", 0.9951, 0.7783, 0.9867], ["In", 0.2494, 0.5037, 0.9979], ["In", 0.5165, 0.2305, 0.004], ["In", 0.7428, 0.987, 0.9941], ["In", 0.4724, 0.7644, 0.9957], ["In", 0.7655, 0.504, 0.0137], ["O", 0.5926, 0.8203, 0.8316], ["B", 0.0166, 0.2653, 0.6482], ["B", 0.2929, 0.1821, 0.5293], ["N", 0.589, 0.9261, 0.5628], ["O", 0.6463, 0.4879, 0.5095], ["B", 0.8132, 0.1354, 0.5637], ["B", 0.8832, 0.6578, 0.4787], ["O", 0.1753, 0.4545, 0.5976], ["O", 0.3865, 0.2378, 0.5398], ["B", 0.0836, 0.6966, 0.5673], ["B", 0.4437, 0.7644, 0.5408], ["B", 0.898, 0.5082, 0.8306], ["B", 0.2794, 0.2076, 0.8907], ["O", 0.8441, 0.7539, 0.6322], ["B", 0.7677, 0.5027, 0.7376], ["O", 0.5382, 0.8461, 0.8965], ["O", 0.368, 0.579, 0.6301], ["B", 0.099, 0.4384, 0.6831], ["B", 0.3801, 0.9228, 0.9575], ["O", 0.1369, 0.6223, 0.983], ["B", 0.6273, 0.3781, 0.8681], ["O", 0.8702, 0.4011, 0.4508], ["B", 0.3551, 0.1895, 0.7479], ["N", 0.0628, 0.0925, 0.9805], ["B", 0.3988, 0.5069, 0.7898], ["O", 0.6507, 0.776, 0.6374], ["N", 0.3626, 0.2629, 0.9076], ["B", 0.6347, 0.0932, 0.4848], ["O", 0.0474, 0.0356, 0.8619], ["B", 0.5675, 0.8882, 0.9312], ["B", 0.0762, 0.9126, 0.5877], ["O", 0.6286, 0.7578, 0.7023], ["O", 0.7252, 0.0718, 0.5723], ["N", 0.4788, 0.4598, 0.7636], ["O", 0.0768, 0.4674, 0.5295], ["O", 0.453, 0.7875, 0.578], ["B", 0.0205, 0.5573, 0.5181], ["O", 0.9413, 0.7468, 0.4671], ["B", 0.217, 0.3583, 0.583], ["B", 0.3842, 0.6804, 0.6477], ["N", 0.1409, 0.4472, 0.7792], ["O", 0.0867, 0.0989, 0.511], ["O", 0.1295, 0.025, 0.6843], ["N", 0.2316, 0.466, 0.8794], ["N", 0.1187, 0.9206, 0.6257], ["N", 0.4984, 0.6664, 0.6593], ["B", 0.1266, 0.19, 0.4869], ["B", 0.7455, 0.9247, 0.9053], ["B", 0.4809, 0.5666, 0.6377], ["B", 0.535, 0.2661, 0.458], ["O", 0.754, 0.9045, 0.6029], ["N", 0.7086, 0.5164, 0.9565], ["O", 0.5307, 0.6485, 0.7504], ["O", 0.3058, 0.7563, 0.6531], ["N", 0.469, 0.8481, 0.5128], ["B", 0.6489, 0.1541, 0.9352], ["O", 0.5491, 0.654, 0.9556], ["O", 0.8196, 0.5987, 0.7461], ["O", 0.9775, 0.2464, 0.6122], ["B", 0.3996, 0.2937, 0.5724], ["O", 0.2486, 0.2028, 0.4937], ["B", 0.474, 0.3383, 0.7675], ["O", 0.3245, 0.0177, 0.9539], ["O", 0.0263, 0.6554, 0.5366], ["B", 0.8037, 0.305, 0.7454], ["O", 0.4957, 0.3027, 0.8041], ["N", 0.9561, 0.5826, 0.6394], ["N", 0.322, 0.8187, 0.9676], ["O", 0.784, 0.5904, 0.6054], ["O", 0.8838, 0.018, 0.4715], ["O", 0.3014, 0.9148, 0.7167], ["O", 0.8761, 0.2271, 0.7348], ["O", 0.1321, 0.1398, 0.8134], ["B", 0.5934, 0.7337, 0.6666], ["N", 0.8719, 0.4126, 0.6102], ["O", 0.3125, 0.3166, 0.5961], ["O", 0.8055, 0.3485, 0.9419], ["O", 0.3882, 0.7781, 0.7505], ["B", 0.8918, 0.8371, 0.8776], ["O", 0.9826, 0.8503, 0.856], ["B", 0.6907, 0.3103, 0.8039], ["N", 0.6862, 0.9493, 0.8721], ["B", 0.8405, 0.0776, 0.4987], ["B", 0.172, 0.0292, 0.5369], ["B", 0.0504, 0.4955, 0.7886], ["N", 0.8913, 0.0972, 0.5353], ["B", 0.2086, 0.1219, 0.7867], ["O", 0.6914, 0.336, 0.8397], ["B", 0.7995, 0.6823, 0.8426], ["N", 0.8802, 0.2494, 0.8833], ["O", 0.1019, 0.5189, 0.9269], ["O", 0.0249, 0.3946, 0.6543], ["B", 0.4673, 0.2405, 0.9258], ["B", 0.8746, 0.4503, 0.4844], ["N", 0.6216, 0.3426, 0.464], ["O", 0.6744, 0.4177, 0.899], ["O", 0.8818, 0.878, 0.7593], ["O", 0.6425, 0.8079, 0.7661], ["B", 0.1023, 0.3575, 0.5251], ["B", 0.1996, 0.4689, 0.9177], ["B", 0.7312, 0.4276, 0.9317], ["N", 0.7994, 0.0955, 0.8449], ["O", 0.5425, 0.4815, 0.6261], ["N", 0.1016, 0.8591, 0.4721], ["B", 0.395, 0.8515, 0.4813], ["O", 0.6428, 0.1335, 0.9731], ["O", 0.9704, 0.647, 0.9509], ["O", 0.9316, 0.4135, 0.8469], ["B", 0.0483, 0.1019, 0.6936], ["B", 0.3544, 0.3442, 0.9398], ["O", 0.2284, 0.9459, 0.5171], ["N", 0.8736, 0.0738, 0.7803], ["B", 0.8362, 0.9597, 0.7812], ["N", 0.9443, 0.552, 0.4864], ["B", 0.6896, 0.9683, 0.5794], ["B", 0.3695, 0.9845, 0.6304], ["B", 0.2933, 0.4642, 0.8512], ["O", 0.8253, 0.4165, 0.5169], ["N", 0.4967, 0.9112, 0.9603], ["B", 0.8085, 0.1538, 0.8792], ["B", 0.0487, 0.9355, 0.8455], ["B", 0.8194, 0.2611, 0.9175], ["O", 0.7116, 0.4484, 0.5697], ["O", 0.1104, 0.6701, 0.4461], ["O", 0.4048, 0.8974, 0.4474], ["O", 0.4326, 0.2706, 0.7416], ["N", 0.9084, 0.9357, 0.9818], ["B", 0.0915, 0.8057, 0.6264], ["O", 0.5556, 0.1795, 0.9145], ["O", 0.0742, 0.2965, 0.495], ["O", 0.6548, 0.5054, 0.733], ["N", 0.9528, 0.5461, 0.7959], ["B", 0.2008, 0.8686, 0.492], ["B", 0.9098, 0.3039, 0.8493], ["O", 0.9759, 0.7098, 0.7574], ["N", 0.2139, 0.0178, 0.7674], ["N", 0.071, 0.9965, 0.5602], ["O", 0.8194, 0.5703, 0.8464], ["O", 0.9853, 0.0695, 0.7244], ["B", 0.9774, 0.8228, 0.7571], ["O", 0.8144, 0.2396, 0.5783], ["O", 0.2325, 0.7336, 0.7124], ["O", 0.1186, 0.1558, 0.4485], ["N", 0.7119, 0.2912, 0.7695], ["N", 0.1977, 0.1573, 0.8772], ["N", 0.2725, 0.423, 0.9464], ["B", 0.6011, 0.8695, 0.8653], ["B", 0.2182, 0.8128, 0.9562], ["B", 0.8865, 0.2974, 0.5993], ["B", 0.8622, 0.6453, 0.6257], ["B", 0.6251, 0.4579, 0.4734], ["B", 0.6855, 0.82, 0.8051], ["O", 0.6845, 0.905, 0.9378], ["N", 0.3707, 0.4464, 0.8228], ["O", 0.4075, 0.6642, 0.5296], ["O", 0.8284, 0.746, 0.8726], ["B", 0.2125, 0.7374, 0.6747], ["N", 0.1065, 0.7274, 0.6561], ["O", 0.6083, 0.9877, 0.4966], ["B", 0.216, 0.5399, 0.5769], ["O", 0.2504, 0.1035, 0.5516], ["O", 0.2901, 0.7953, 0.4833], ["B", 0.9842, 0.014, 0.9795], ["B", 0.7437, 0.9919, 0.84], ["B", 0.3042, 0.8091, 0.7268], ["N", 0.7559, 0.1592, 0.9169], ["B", 0.749, 0.8117, 0.624], ["B", 0.1724, 0.9941, 0.6514], ["B", 0.6094, 0.7468, 0.7392], ["B", 0.4221, 0.6811, 0.7625], ["O", 0.3015, 0.5165, 0.553], ["B", 0.5585, 0.5314, 0.7481], ["N", 0.4589, 0.3138, 0.9576], ["B", 0.6246, 0.5863, 0.9534], ["B", 0.127, 0.1123, 0.8512], ["O", 0.5169, 0.3857, 0.8643], ["B", 0.4605, 0.3716, 0.8318], ["O", 0.7747, 0.6587, 0.4804], ["N", 0.556, 0.1483, 0.4612], ["B", 0.9115, 0.6242, 0.7663], ["N", 0.7517, 0.928, 0.807], ["N", 0.053, 0.7929, 0.5875], ["O", 0.4912, 0.526, 0.565], ["B", 0.4002, 0.5698, 0.5497], ["O", 0.2804, 0.0274, 0.6436], ["O", 0.857, 0.9113, 0.9041], ["O", 0.1208, 0.9151, 0.8168], ["N", 0.4614, 0.9475, 0.6185], ["B", 0.5015, 0.887, 0.5882], ["O", 0.1649, 0.3107, 0.553], ["B", 0.2876, 0.0103, 0.7362], ["O", 0.4345, 0.3119, 0.4447], ["O", 0.7389, 0.1334, 0.4914], ["O", 0.1738, 0.6419, 0.5802], ["O", 0.7505, 0.7189, 0.8115], ["B", 0.1342, 0.9348, 0.7794], ["O", 0.6029, 0.5409, 0.4474], ["O", 0.1077, 0.5497, 0.6814], ["O", 0.3646, 0.6125, 0.7843], ["O", 0.2801, 0.2049, 0.7761], ["B", 0.068, 0.5949, 0.9533], ["B", 0.788, 0.4825, 0.5951], ["B", 0.0541, 0.6227, 0.6588], ["B", 0.1511, 0.4071, 0.744], ["B", 0.7263, 0.449, 0.5318], ["B", 0.053, 0.7562, 0.4623], ["O", 0.8255, 0.4101, 0.7313], ["B", 0.0041, 0.0644, 0.5382], ["O", 0.3549, 0.097, 0.7268], ["O", 0.4992, 0.3372, 0.5817], ["N", 0.0397, 0.199, 0.6755], ["O", 0.0777, 0.8728, 0.7544], ["B", 0.9512, 0.4645, 0.6343], ["O", 0.1215, 0.8294, 0.9457], ["B", 0.5575, 0.9244, 0.5236], ["O", 0.9086, 0.2422, 0.8167], ["B", 0.8617, 0.1387, 0.8136], ["B", 0.913, 0.1255, 0.7457], ["N", 0.1533, 0.3756, 0.7093], ["B", 0.5134, 0.4447, 0.5904]]}, "definitions": "The barrier for holes is the channel's valence edge less the insulator's, and that for electrons is the insulator's conduction edge less the channel's. By our own rule, the glass's valence edge passes over one filled level for every 20 anions, which in oxides usually puts it 0.2 to 0.7 eV under the highest, and with nitrogen can put it further. Its conduction edge passes over up to as many empty levels that are spread over fewer than ten atoms.", "notes_on_the_results": {"why_null": "Most of this design's stacks have no gap, so charge can cross their interfaces and pin the line-up. The mean barriers are left null, as are those of each stack with no gap."}, "run_times": ["r²SCAN and HSE06 on the channel's crystal in our DFT code (8 atoms): 52 s on 16 vCPUs (AMD EPYC).", "melt, quench and vibrations of the glass with PET-MAD, 6 runs (136 atoms): 3,403 to 3,578 s each on 4 vCPUs (AMD EPYC).", "r²SCAN relaxation of the glass in our DFT code, 6 runs (136 atoms): 225 to 454 s each on 16 vCPUs (AMD EPYC).", "levels of the glass in our DFT code, once with HSE06 and twice with dielectric-dependent PBE0, 6 runs (136 atoms): 219 to 426 s each on 16 vCPUs (AMD EPYC, Intel Xeon).", "melt and quench of the insulator on the channel with PET-MAD, 10 runs (308 atoms): 629 to 2,347 s each on 16 vCPUs (AMD EPYC, Intel Xeon).", "r²SCAN relaxation of the stack in our DFT code, 10 runs (308 atoms): 593 to 1,280 s each on 16 vCPUs (Intel Xeon)."]}